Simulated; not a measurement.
{"formula": "CH7ClCuN2O6", "space_group": "Pnma", "property": "Bader charges", "method": {"name": "r²SCAN+U+rVV10 (U = 3 eV on Cu), with Bader's analysis of the density", "program": "our DFT code", "known_error": "In our tests on over 100 crystals, our DFT code's and VASP's mean charges of an element differed by 0.01 e in the median, and by about 0.3 e at most, in perchlorates, where our DFT code's match a calculation with all the electrons."}, "notes": ["Sites are numbered by element in the order of the structure's list, and are given only where an element's atoms differ by 0.05 e or more.", "A Bader charge is not an oxidation state: in a salt it's usually smaller, and in an alloy it also counts how the atoms share the space.", "Our own script averages the atoms' charges, and gives any maximum of the density on a bond between two like atoms of a non-metal or metalloid to those atoms.", "The remaining notes are on the crystal's structure and ground state.", "In our tests on ten oxides and oxychlorides of divalent Cu, the gap in r²SCAN with a U missed measured ones by 0.4 eV on average, and was from 1.0 too narrow to 0.4 too wide.", "r²SCAN+U+rVV10 can choose the wrong magnetic order, or give one to a crystal that really has none."], "values": {"mean_charges_e": {"Cu": 1.18, "C": 1.69, "O": -1.11, "N": -1.15, "H": 0.4, "Cl": 3.31}, "charges_of_unlike_sites_e": {"O1": -1.24, "O2": -1.04, "O3": -1.22, "O4": -1.04, "O5": -1.06, "H1": 0.12, "H2": 0.44, "H3": 0.45, "H4": 0.44}, "mean_basin_volumes_Å3": {"Cu": 10.3, "C": 5.3, "O": 15.7, "N": 14.7, "H": 3.7, "Cl": 5.5}}, "structure": {"cell": {"a": 7.287, "b": 7.703, "c": 12.218}, "sites": [["Cu", "4c", 0.1805, 0.25, 0.1379], ["C", "4c", 0.3191, 0.25, 0.3536], ["O", "4c", 0.3735, 0.25, 0.2554], ["O", "4c", 0.4234, 0.25, 0.0005], ["O", "4c", 0.4287, 0.25, 0.4334], ["O", "4c", 0.4906, 0.25, 0.8109], ["O", "8d", 0.232, 0.0964, 0.8772], ["N", "8d", 0.1823, 0.5059, 0.1303], ["H", "4c", 0.1717, 0.25, 0.3714], ["H", "8d", 0.0809, 0.5593, 0.1767], ["H", "8d", 0.1615, 0.5492, 0.0524], ["H", "8d", 0.1973, 0.0576, 0.6571], ["Cl", "4c", 0.3428, 0.25, 0.8916]], "relaxed_in": "r²SCAN+U+rVV10 (U = 3 eV on Cu)", "starting_structure": "a measured one from the Crystallography Open Database"}, "ground_state": {"method": "r²SCAN+U+rVV10", "program": "our DFT code", "energy_above_hull_meV_per_atom": 461, "magnetic_order": "antiferromagnetic"}, "run_times": {"this_property": ["Our DFT code, r²SCAN+U+rVV10 single point with Bader charges (72 atoms, 75 k-points, spin-polarised): 3.8 min on 16 vCPUs (AMD EPYC)."]}}